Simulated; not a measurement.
{"formula": "AgAl3As2Se2", "space_group": "P-4m2", "property": "Bader charges", "method": {"name": "r²SCAN, with Bader's analysis of the density", "program": "our DFT code", "known_error": "In our tests on over 100 crystals, our DFT code's and VASP's mean charges of an element differed by 0.01 e in the median, and by about 0.3 e at most, in perchlorates, where our DFT code's match a calculation with all the electrons."}, "notes": ["Sites are numbered by element in the order of the structure's list, and are given only where an element's atoms differ by 0.05 e or more.", "A Bader charge is not an oxidation state: in a salt it's usually smaller, and in an alloy it also counts how the atoms share the space.", "Our own script averages the atoms' charges, and gives any maximum of the density on a bond between two like atoms of a non-metal or metalloid to those atoms.", "The remaining notes are on the crystal's structure and ground state.", "r²SCAN puts Cu's and Ag's filled d levels too high, so such a compound's gap is typically 0.6 to 1.1 eV too narrow, and can close."], "structure": {"cell": {"a": 3.989, "c": 11.961}, "sites": [["Ag", "1a", 0, 0, 0], ["Al", "1d", 0, 0, 0.5], ["Al", "2f", 0.5, 0.5, 0.2621], ["As", "2g", 0, 0.5, 0.3806], ["Se", "2g", 0, 0.5, 0.8536]], "relaxed_in": "r²SCAN", "starting_structure": "a calculated one, made by putting other elements into a structure from the Materials Project or the Crystallography Open Database and relaxing it with the learned potential PET-OMat"}, "values": {"mean_charges_e": {"Ag": 0.35, "Al": 2.13, "As": -2.08, "Se": -1.28}, "charges_of_unlike_sites_e": {"Al1": 2.08, "Al2": 2.15}, "mean_basin_volumes_Å3": {"Ag": 23.6, "Al": 7.1, "As": 38.1, "Se": 34.7}}, "ground_state": {"method": "r²SCAN", "program": "our DFT code", "energy_above_hull_meV_per_atom": 18, "magnetic_order": "none"}, "run_times": {"this_property": ["Our DFT code, r²SCAN single point with Bader charges (8 atoms, 196 k-points): 11 s on 4 vCPUs (AMD EPYC)."]}}